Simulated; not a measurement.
{"material": "amorphous SiO₂/largely crystalline HfO₂ with an oxide layer of 75% Li and 25% Na", "family": "dipole layers between amorphous silica and largely crystalline hafnia", "design": {"dopant": "Li", "codopant": "Na", "share": 25}, "added_cations_1e14_per_cm2": {"Li": 5.44, "Na": 1.81}, "method": "Learned potentials made this structure. NEP89 quenched the two films, and PET-MAD relaxed them, and then, with every mass set to 25 u, melted the middle of the stack at 5000 K, held it at 3200 K for 4.5 ps, cooled it to 1400 K in 9 ps and then to 100 K, and relaxed it. r²SCAN at 500 eV (PAW, Γ point, dipole correction) then relaxed it for up to 12 steps, towards 0.12 eV/Å. Atoms tagged 0 stayed where the potentials put them, and those tagged 2 moved as one body. The undoped stacks' and crystalline oxides' values were calculated beforehand in the DFT code, with the same PAW files. A threshold shift is the vacuum step of a blank, which is the same stack with a layer of HfO₂, less this stack's.", "check_against_measurements": "This method missed its check: for six elements, differences between mean shifts were 0.32 V off, where 0.25 was allowed and predicting no change gives 0.44. That supports a large change's direction, and not its size. The other quantities are unchecked. No measured shift was compared for Li. No measured shift was compared for Na.", "limits": "There is no silicon channel, gate metal or fixed charge, and the layer was put at the interface by hand. The potentials have no explicit long-range electrostatics. PET-MAD's energies favour large dipoles more than r²SCAN's do, so it probably exaggerates differences between layers. The slab's free faces can set its gap. The melt's height is fixed by an assumed volume for each oxide, which the added thickness mostly repeats.", "note": "This is one small glass. Its step scatters from glass to glass by 0.6 to 1.2 V, depending on the layer, so only the mean of many is a prediction. A state's shares are as the DFT code divides it among the atoms, and another division would give other shares.", "zero_of_the_shifts": "The blank only adds HfO₂ to HfO₂, which should shift nothing, yet its vacuum step lies 0.26 ± 0.05 V from that of the stack with no layer, for an unknown cause. So the zero of these shifts is unsure by about that much, and those from the blank were mostly more negative than the measured ones.", "threshold_shift_of_all_cells_V": {"mean": -1.028, "standard_error": 0.078, "cells": 127, "mean_from_the_stack_with_no_layer": -0.762}, "r2SCAN": {"vacuum_step_hafnia_less_silica_eV": 0.369, "slab_gap_eV": 3.592, "highest_filled_state_shares": {"O": 0.91, "Si": 0.0, "Hf": 0.06, "Li": 0.03, "Na": 0.0}, "lowest_empty_state_shares": {"O": 0.67, "Si": 0.24, "Hf": 0.01, "Li": 0.05, "Na": 0.02}, "threshold_shift_V": -2.044, "largest_force_left_eV_per_angstrom": 0.073, "dopants": {"Li": {"effective_coordination_number": 3.07, "oxygen_bond_angstrom": 1.967, "share_of_its_oxygens_on_Si": 0.41, "share_of_its_oxygens_on_Hf": 0.65}, "Na": {"effective_coordination_number": 3.04, "oxygen_bond_angstrom": 2.347, "share_of_its_oxygens_on_Si": 0.5, "share_of_its_oxygens_on_Hf": 0.67}}, "Si_O_Si_bridges": 42, "oxygens_on_one_Si": 12, "O_O_bonds": 0}, "structure_from_the_learned_potentials": {"cell_angstrom": [10.5, 10.5, 28.0], "elements": "O O O Si O O O Si Si Si O O O O Si O O O O O O O O O O Si Si O O O Si Si O Si O O Si O O O Si Si Si O Si O O Si O O O O O O O O Si O Si O O Si Si O Si O Si Si O Si O O O Hf O O Hf O O Hf O O O Hf O O Hf Hf Hf O O Hf Hf O O O Hf Hf O O O O O O O Hf O Hf Hf Hf O O O O O O O Hf O O Hf O O Hf O Hf O O O Hf Hf O Hf O O O O O O O O Hf Hf O Li O O Na O O Li Li Li Li Li Na", "tags": "100111011010110110000010100110101110001000001010011100100010110000110111221221111112122221112211212222122111121212221111221121111111212112222121111111111111", "positions_angstrom": [[3.937, 5.214, 15.727], [8.244, 7.063, 5.294], [1.873, 1.411, 7.113], [3.902, 1.182, 16.435], [3.94, 3.129, 13.791], [1.394, 4.345, 12.562], [1.326, 9.439, 7.382], [6.711, 5.829, 10.872], [9.797, 2.771, 9.698], [7.905, 9.722, 8.589], [6.88, 1.975, 12.361], [9.821, 8.393, 6.572], [7.113, 7.302, 11.471], [2.641, 1.243, 17.45], [4.308, 3.884, 6.502], [5.028, 0.137, 16.902], [5.879, 2.963, 10.068], [9.495, 9.501, 8.919], [7.973, 9.884, 5.378], [5.726, 4.216, 5.779], [7.394, 2.097, 5.646], [3.8, 10.243, 7.607], [4.728, 8.797, 14.225], [7.485, 3.846, 7.695], [7.28, 5.873, 9.34], [7.238, 3.66, 6.082], [0.405, 1.994, 6.862], [0.55, 2.553, 10.678], [7.318, 4.49, 11.568], [1.698, 5.361, 7.849], [6.288, 8.703, 10.996], [2.68, 9.256, 8.23], [3.445, 3.884, 10.623], [3.274, 1.659, 13.558], [8.392, 2.234, 10.313], [7.784, 0.582, 7.708], [1.443, 4.853, 6.318], [3.001, 4.612, 5.808], [1.921, 1.736, 12.642], [8.394, 4.509, 5.304], [8.338, 4.94, 8.553], [3.43, 1.327, 7.503], [1.965, 6.646, 8.788], [0.536, 7.417, 8.845], [5.187, 10.105, 13.403], [4.382, 4.26, 8.106], [9.48, 4.358, 9.521], [0.031, 8.687, 7.975], [7.431, 8.528, 7.551], [2.401, 9.643, 9.764], [4.91, 8.349, 10.352], [5.923, 0.689, 14.362], [0.649, 3.451, 6.226], [0.347, 5.81, 5.515], [7.178, 9.621, 9.989], [4.195, 2.248, 6.415], [9.213, 5.822, 5.83], [9.158, 5.789, 7.457], [7.14, 2.911, 11.096], [9.852, 1.128, 5.982], [2.573, 6.344, 10.273], [0.79, 2.9, 12.276], [8.248, 0.815, 6.155], [3.086, 7.684, 8.169], [8.273, 8.459, 6.135], [10.147, 2.132, 8.258], [3.562, 5.405, 11.244], [4.423, 3.308, 9.464], [3.798, 1.894, 8.975], [7.191, 1.577, 13.908], [3.46, 5.792, 12.774], [5.103, 5.735, 10.683], [9.19, 0.953, 20.43], [5.267, 9.79, 21.131], [10.363, 1.091, 16.184], [3.993, 2.647, 22.329], [5.466, 6.11, 20.818], [1.072, 6.392, 18.706], [9.394, 7.814, 19.891], [1.166, 2.612, 17.173], [7.88, 8.59, 14.639], [9.71, 3.722, 16.671], [0.35, 2.311, 18.87], [2.886, 7.672, 22.075], [6.383, 5.813, 14.412], [1.098, 4.323, 20.636], [5.36, 2.577, 20.788], [7.82, 0.91, 21.967], [0.429, 6.319, 20.618], [3.196, 0.827, 14.972], [7.865, 2.012, 17.793], [4.781, 7.933, 18.241], [2.646, 4.326, 21.938], [3.447, 9.627, 22.524], [8.919, 3.856, 20.05], [6.995, 6.98, 19.67], [0.028, 2.521, 20.895], [8.293, 7.77, 18.082], [6.065, 8.058, 21.62], [6.915, 5.898, 22.316], [3.852, 4.23, 20.293], [6.38, 4.296, 20.411], [0.206, 9.196, 14.259], [8.78, 9.431, 21.929], [1.192, 8.268, 21.166], [5.626, 4.179, 15.236], [8.537, 0.806, 14.336], [6.526, 0.605, 18.211], [6.261, 7.663, 15.0], [8.041, 7.532, 21.49], [6.288, 9.6, 12.33], [9.189, 2.58, 22.448], [4.39, 5.992, 18.479], [1.515, 2.656, 22.501], [1.616, 6.081, 22.379], [1.17, 0.664, 20.96], [6.329, 7.655, 16.983], [4.449, 3.972, 18.089], [7.36, 2.974, 14.739], [6.311, 4.375, 17.126], [10.277, 9.76, 20.367], [3.92, 7.7, 20.417], [4.039, 0.488, 12.621], [2.398, 4.744, 14.311], [6.204, 10.467, 22.706], [8.235, 3.968, 18.085], [7.988, 9.825, 17.66], [5.306, 2.344, 18.767], [5.679, 9.427, 19.167], [2.364, 6.18, 17.285], [9.627, 2.528, 15.013], [8.602, 5.87, 17.663], [7.952, 4.224, 21.814], [3.206, 8.029, 17.113], [6.483, 0.849, 20.402], [2.456, 4.108, 17.68], [9.709, 8.011, 16.703], [6.714, 2.662, 22.297], [9.345, 5.956, 21.826], [3.87, 0.851, 20.453], [4.071, 5.938, 22.337], [9.465, 9.638, 15.575], [2.745, 1.046, 22.099], [0.29, 9.996, 18.591], [10.041, 6.157, 16.426], [1.4, 6.012, 15.547], [4.516, 2.681, 16.337], [2.279, 8.941, 15.118], [1.225, 3.199, 15.096], [9.899, 2.731, 13.044], [2.606, 0.696, 10.781], [4.896, 7.145, 8.964], [9.523, 0.891, 18.132], [1.971, 0.406, 19.008], [3.159, 8.391, 10.858], [9.166, 8.492, 12.735]]}, "structure_after_r2SCAN": {"cell_angstrom": [10.5, 10.5, 28.0], "elements": "O O O Si O O O Si Si Si O O O O Si O O O O O O O O O O Si Si O O O Si Si O Si O O Si O O O Si Si Si O Si O O Si O O O O O O O O Si O Si O O Si Si O Si O Si Si O Si O O O Hf O O Hf O O Hf O O O Hf O O Hf Hf Hf O O Hf Hf O O O Hf Hf O O O O O O O Hf O Hf Hf Hf O O O O O O O Hf O O Hf O O Hf O Hf O O O Hf Hf O Hf O O O O O O O O Hf Hf O Li O O Na O O Li Li Li Li Li Na", "tags": "100111011010110110000010100110101110001000001010011100100010110000110111221221111112122221112211212222122111121212221111221121111111212112222121111111111111", "positions_angstrom": [[3.726, 5.136, 15.662], [8.244, 7.063, 5.294], [1.873, 1.411, 7.113], [3.686, 1.1, 16.385], [3.774, 3.056, 13.737], [1.227, 4.299, 12.513], [1.326, 9.439, 7.382], [6.686, 5.814, 10.882], [9.748, 2.753, 9.688], [7.905, 9.722, 8.589], [6.774, 1.94, 12.315], [9.821, 8.393, 6.572], [7.073, 7.302, 11.459], [2.408, 1.133, 17.376], [4.308, 3.884, 6.502], [4.821, 0.054, 16.822], [5.858, 2.995, 10.048], [9.495, 9.501, 8.919], [7.973, 9.884, 5.378], [5.726, 4.216, 5.779], [7.394, 2.097, 5.646], [3.8, 10.243, 7.607], [4.556, 8.739, 14.118], [7.485, 3.846, 7.695], [7.265, 5.853, 9.347], [7.238, 3.66, 6.082], [0.405, 1.994, 6.862], [0.479, 2.478, 10.669], [7.305, 4.477, 11.57], [1.698, 5.361, 7.849], [6.25, 8.696, 10.957], [2.68, 9.256, 8.23], [3.401, 3.874, 10.608], [3.115, 1.589, 13.517], [8.333, 2.229, 10.274], [7.784, 0.582, 7.708], [1.443, 4.853, 6.318], [3.001, 4.612, 5.808], [1.747, 1.667, 12.633], [8.394, 4.509, 5.304], [8.338, 4.94, 8.553], [3.43, 1.327, 7.503], [1.965, 6.646, 8.788], [0.536, 7.417, 8.845], [5.028, 10.063, 13.335], [4.382, 4.26, 8.106], [9.474, 4.348, 9.518], [0.031, 8.687, 7.975], [7.431, 8.528, 7.551], [2.374, 9.648, 9.754], [4.9, 8.322, 10.264], [5.728, 0.665, 14.296], [0.649, 3.451, 6.226], [0.347, 5.81, 5.515], [7.173, 9.618, 9.984], [4.195, 2.248, 6.415], [9.213, 5.822, 5.83], [9.158, 5.789, 7.457], [7.1, 2.903, 11.092], [9.852, 1.128, 5.982], [2.568, 6.329, 10.259], [0.633, 2.842, 12.274], [8.248, 0.815, 6.155], [3.086, 7.684, 8.169], [8.273, 8.459, 6.135], [10.147, 2.132, 8.258], [3.521, 5.379, 11.255], [4.399, 3.309, 9.466], [3.798, 1.894, 8.975], [7.02, 1.525, 13.87], [3.334, 5.741, 12.776], [5.074, 5.716, 10.718], [8.957, 0.796, 20.376], [5.033, 9.633, 21.077], [10.153, 1.012, 16.153], [3.76, 2.49, 22.275], [5.232, 5.953, 20.765], [0.834, 6.252, 18.646], [9.148, 7.656, 19.836], [0.938, 2.524, 17.133], [7.659, 8.531, 14.604], [9.513, 3.609, 16.648], [0.159, 2.144, 18.825], [2.653, 7.516, 22.021], [6.203, 5.733, 14.378], [0.865, 4.166, 20.582], [5.126, 2.42, 20.734], [7.587, 0.753, 21.913], [0.195, 6.162, 20.564], [3.017, 0.737, 14.908], [7.64, 1.892, 17.725], [4.552, 7.787, 18.205], [2.413, 4.169, 21.884], [3.214, 9.47, 22.47], [8.692, 3.709, 19.988], [6.738, 6.827, 19.6], [-0.206, 2.364, 20.842], [8.05, 7.626, 18.027], [5.832, 7.901, 21.566], [6.681, 5.741, 22.262], [3.619, 4.073, 20.239], [6.147, 4.139, 20.358], [0.022, 9.136, 14.309], [8.547, 9.274, 21.875], [0.958, 8.111, 21.112], [5.425, 4.104, 15.213], [8.346, 0.734, 14.304], [6.295, 0.477, 18.161], [6.057, 7.586, 14.949], [7.808, 7.375, 21.436], [6.158, 9.606, 12.272], [8.956, 2.423, 22.394], [4.143, 5.853, 18.414], [1.282, 2.499, 22.447], [1.383, 5.924, 22.326], [0.937, 0.507, 20.906], [6.09, 7.549, 16.921], [4.212, 3.84, 18.072], [7.172, 2.92, 14.702], [6.07, 4.25, 17.1], [10.044, 9.603, 20.313], [3.686, 7.543, 20.363], [3.875, 0.438, 12.547], [2.202, 4.669, 14.287], [5.97, 10.31, 22.652], [7.991, 3.84, 18.042], [7.765, 9.698, 17.584], [5.071, 2.187, 18.709], [5.452, 9.292, 19.1], [2.132, 6.076, 17.231], [9.441, 2.444, 14.972], [8.322, 5.73, 17.561], [7.719, 4.067, 21.76], [2.992, 7.917, 17.067], [6.25, 0.692, 20.348], [2.238, 4.009, 17.609], [9.455, 7.859, 16.641], [6.48, 2.506, 22.243], [9.111, 5.799, 21.772], [3.636, 0.694, 20.399], [3.838, 5.781, 22.284], [9.254, 9.552, 15.612], [2.512, 0.889, 22.045], [0.026, 9.828, 18.521], [9.787, 6.022, 16.35], [1.167, 5.911, 15.489], [4.272, 2.606, 16.285], [2.112, 8.918, 15.122], [1.028, 3.112, 15.032], [9.714, 2.667, 12.984], [2.39, 0.704, 10.808], [4.824, 7.027, 9.001], [9.292, 0.786, 18.132], [1.662, 0.298, 18.908], [3.189, 8.462, 10.883], [9.072, 8.355, 12.797]]}, "run_times": ["melt and quench of 2 cells with the learned potential PET-MAD, 64 runs (156 atoms): 2,222 to 4,991 s each on 4 vCPUs (AMD EPYC, Intel Xeon).", "r²SCAN relaxation, 127 runs (156 atoms): 95 to 758 s each on 16 vCPUs (AMD EPYC, Intel Xeon).", "HSE06 single point, 4 runs (156 atoms): 324 to 595 s each on 16 vCPUs (AMD EPYC, Intel Xeon)."]}